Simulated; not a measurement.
{"material": "amorphous P₀.₈Be₀.₂O₁.₃₄N₀.₅₇ on GaN", "family": "amorphous insulators on GaN and silicon carbide", "design": {"channel": "GaN", "host": "P", "guest": "Be", "share": 0.2, "nitrogen": 0.3}, "what": "one periodic stack of amorphous P₀.₈Be₀.₂O₁.₃₄N₀.₅₇ and GaN(0001), with two interfaces", "formula": "Be9Ga120H18N148O66P36", "method": "Quenched from the melt with the learned potential PET-MAD, and partly relaxed in r²SCAN with the channel's inner planes held. The barriers use this stack's line-up, HSE06 edges for the channel, and dielectric-dependent PBE0 edges for the vibrating glass. The channel is two mirrored halves, whose backs are capped with hydrogen and face each other across a gap.", "check_against_measurements": {"summary": "Barriers for holes were compared with 18 photoemission values from three groups, mostly of simple oxides on GaN. A change of insulator within one group's values was 0.63 eV off, against 1.03 eV for predicting no change, but among the metal oxides alone it was hardly better than predicting no change. Barriers for electrons failed the same check (1.6 eV off, no better than no change), and oxynitrides, the interface's own dipole and the other properties are unchecked.", "properties": {"barrier for holes": {"bar": "missed, with an error in a change of 0.63 eV, where 0.5 was allowed and predicting no change gives 1.03", "least_change_taken_as_resolved": "0.65 eV"}}, "failed": {"barrier for electrons": "an error in a change of 1.63 eV, against a bar of 0.50 and 1.60 for predicting no change"}}, "known_limit": "Against 12 measured cases on GaN and SiC, ten of this method's conduction edges were within about 0.8 eV, as often high as low. MgO's was about 3 eV too low, and that of an oxide of Al and Ti 1.5 eV too high. So a change in the barrier for electrons between insulators was no better than predicting none.", "caveats": ["By our own rule, a cell is partly crystallised if its cations' strongest Bragg peak is over half a perfect crystal's. Glassy ones have 0.15 to 0.4 of it, and some lie between.", "The hybrid's gaps of these glasses can miss those of real films by about 2 eV either way. Silica's is 9.9 eV against a measured 8.9 (Afanas'ev and Stesmans, 2000), and MgO's barriers on GaN are 2.3 eV for holes and 0.1 for electrons, against a measured 1.2 and 2.8 (Supardan and colleagues, 2019)."], "quench_ps": 14.7, "partly_crystallised": false, "strongest_bragg_peak_of_the_cations": 0.26, "barriers_ev": {"electrons": 4.41, "holes": 0.296}, "r2scan_gap_at_one_k_point_ev": 1.046, "largest_force_left_ev_angstrom": 0.059, "structure_from_learned_potential": {"lattice_angstrom": [[9.567, 5.524, 0.0], [-9.567, 5.524, 0.0], [0.0, 0.0, 48.545]], "sites_fractional": [["Ga", 0.9956, 0.5062, 0.5768], ["Ga", 0.1545, 0.8191, 0.5793], ["Ga", 0.0059, 0.0043, 0.5773], ["Ga", 0.1512, 0.3262, 0.5796], ["Ga", 0.3383, 0.659, 0.5764], ["Ga", 0.3278, 0.166, 0.5779], ["Ga", 0.4922, 0.4983, 0.5724], ["Ga", 0.6796, 0.8361, 0.5792], ["Ga", 0.4928, 0.9958, 0.5785], ["Ga", 0.6545, 0.3281, 0.578], ["Ga", 0.8417, 0.6669, 0.5783], ["Ga", 0.8318, 0.1786, 0.5759], ["N", 0.1753, 0.6666, 0.5648], ["N", 0.3239, 0.9931, 0.5661], ["N", 0.166, 0.1684, 0.564], ["N", 0.3216, 0.4872, 0.563], ["N", 0.5067, 0.8337, 0.5666], ["N", 0.4916, 0.3302, 0.5636], ["N", 0.667, 0.6626, 0.5657], ["N", 0.8368, 0.0087, 0.5653], ["N", 0.6549, 0.1625, 0.565], ["N", 0.8205, 0.4919, 0.5646], ["N", 0.9993, 0.8341, 0.5642], ["N", 0.9976, 0.3424, 0.5627], ["Ga", 0.1678, 0.6668, 0.5243], ["Ga", 0.3316, 0.9988, 0.5251], ["Ga", 0.1669, 0.1676, 0.5244], ["Ga", 0.3299, 0.4974, 0.5233], ["Ga", 0.5014, 0.8341, 0.525], ["Ga", 0.4988, 0.3317, 0.5235], ["Ga", 0.668, 0.6671, 0.5243], ["Ga", 0.8344, 0.0016, 0.5247], ["Ga", 0.6651, 0.1663, 0.5244], ["Ga", 0.8315, 0.4985, 0.5243], ["Ga", 0.0005, 0.8339, 0.5242], ["Ga", 0.0009, 0.335, 0.5237], ["N", 0.0, 0.5, 0.5113], ["N", 0.1667, 0.8333, 0.5113], ["N", 0.0, 0.0, 0.5113], ["N", 0.1667, 0.3333, 0.5113], ["N", 0.3333, 0.6667, 0.5113], ["N", 0.3333, 0.1667, 0.5113], ["N", 0.5, 0.5, 0.5113], ["N", 0.6667, 0.8333, 0.5113], ["N", 0.5, 0.0, 0.5113], ["N", 0.6667, 0.3333, 0.5113], ["N", 0.8333, 0.6667, 0.5113], ["N", 0.8333, 0.1667, 0.5113], ["Ga", 0.0, 0.5, 0.471], ["Ga", 0.1667, 0.8333, 0.471], ["Ga", 0.0, 0.0, 0.471], ["Ga", 0.1667, 0.3333, 0.471], ["Ga", 0.3333, 0.6667, 0.471], ["Ga", 0.3333, 0.1667, 0.471], ["Ga", 0.5, 0.5, 0.471], ["Ga", 0.6667, 0.8333, 0.471], ["Ga", 0.5, 0.0, 0.471], ["Ga", 0.6667, 0.3333, 0.471], ["Ga", 0.8333, 0.6667, 0.471], ["Ga", 0.8333, 0.1667, 0.471], ["N", 0.1667, 0.6667, 0.4578], ["N", 0.3333, 1.0, 0.4578], ["N", 0.1667, 0.1667, 0.4578], ["N", 0.3333, 0.5, 0.4578], ["N", 0.5, 0.8333, 0.4578], ["N", 0.5, 0.3333, 0.4578], ["N", 0.6667, 0.6667, 0.4578], ["N", 0.8333, 1.0, 0.4578], ["N", 0.6667, 0.1667, 0.4578], ["N", 0.8333, 0.5, 0.4578], ["N", 0.0, 0.8333, 0.4578], ["N", 1.0, 0.3333, 0.4578], ["Ga", 0.1667, 0.6667, 0.4175], ["Ga", 0.3333, 1.0, 0.4175], ["Ga", 0.1667, 0.1667, 0.4175], ["Ga", 0.3333, 0.5, 0.4175], ["Ga", 0.5, 0.8333, 0.4175], ["Ga", 0.5, 0.3333, 0.4175], ["Ga", 0.6667, 0.6667, 0.4175], ["Ga", 0.8333, 1.0, 0.4175], ["Ga", 0.6667, 0.1667, 0.4175], ["Ga", 0.8333, 0.5, 0.4175], ["Ga", 0.0, 0.8333, 0.4175], ["Ga", 1.0, 0.3333, 0.4175], ["N", 0.0, 0.5, 0.4043], ["N", 0.1667, 0.8333, 0.4043], ["N", 0.0, 0.0, 0.4043], ["N", 0.1667, 0.3333, 0.4043], ["N", 0.3333, 0.6667, 0.4043], ["N", 0.3333, 0.1667, 0.4043], ["N", 0.5, 0.5, 0.4043], ["N", 0.6667, 0.8333, 0.4043], ["N", 0.5, 0.0, 0.4043], ["N", 0.6667, 0.3333, 0.4043], ["N", 0.8333, 0.6667, 0.4043], ["N", 0.8333, 0.1667, 0.4043], ["Ga", 0.0, 0.5, 0.364], ["Ga", 0.1667, 0.8333, 0.364], ["Ga", 0.0, 0.0, 0.364], ["Ga", 0.1667, 0.3333, 0.364], ["Ga", 0.3333, 0.6667, 0.364], ["Ga", 0.3333, 0.1667, 0.364], ["Ga", 0.5, 0.5, 0.364], ["Ga", 0.6667, 0.8333, 0.364], ["Ga", 0.5, 0.0, 0.364], ["Ga", 0.6667, 0.3333, 0.364], ["Ga", 0.8333, 0.6667, 0.364], ["Ga", 0.8333, 0.1667, 0.364], ["N", 0.1667, 0.6667, 0.3508], ["N", 0.3333, 1.0, 0.3508], ["N", 0.1667, 0.1667, 0.3508], ["N", 0.3333, 0.5, 0.3508], ["N", 0.5, 0.8333, 0.3508], ["N", 0.5, 0.3333, 0.3508], ["N", 0.6667, 0.6667, 0.3508], ["N", 0.8333, 1.0, 0.3508], ["N", 0.6667, 0.1667, 0.3508], ["N", 0.8333, 0.5, 0.3508], ["N", 0.0, 0.8333, 0.3508], ["N", 1.0, 0.3333, 0.3508], ["H", 0.3333, 1.0, 0.3298], ["H", 0.1667, 0.1667, 0.3298], ["H", 0.3333, 0.5, 0.3298], ["H", 0.5, 0.8333, 0.3298], ["H", 0.6667, 0.6667, 0.3298], ["H", 0.6667, 0.1667, 0.3298], ["H", 0.8333, 0.5, 0.3298], ["H", 0.0, 0.8333, 0.3298], ["H", 1.0, 0.3333, 0.3298], ["Ga", 0.0299, 0.5049, 0.9969], ["Ga", 0.1708, 0.837, 0.0013], ["Ga", 0.9917, 0.9959, 0.0008], ["Ga", 0.1716, 0.3312, 0.0004], ["Ga", 0.3218, 0.6564, 0.9983], ["Ga", 0.3337, 0.162, 0.0019], ["Ga", 0.5053, 0.4949, 0.0075], ["Ga", 0.663, 0.817, 0.9968], ["Ga", 0.499, 0.9953, 0.0014], ["Ga", 0.6725, 0.3339, 0.0021], ["Ga", 0.8509, 0.6707, 0.9978], ["Ga", 0.8399, 0.1641, 0.9996], ["N", 0.1689, 0.6733, 0.015], ["N", 0.3367, 0.999, 0.0153], ["N", 0.1646, 0.1611, 0.0129], ["N", 0.3377, 0.4982, 0.0144], ["N", 0.4974, 0.8234, 0.0102], ["N", 0.504, 0.3237, 0.0152], ["N", 0.6801, 0.6653, 0.0132], ["N", 0.8214, 0.991, 0.0136], ["N", 0.6712, 0.1653, 0.0113], ["N", 0.8461, 0.4985, 0.0094], ["N", 0.0039, 0.837, 0.0137], ["N", 0.0036, 0.3312, 0.013], ["Ga", 0.1668, 0.6674, 0.054], ["Ga", 0.3329, 0.9991, 0.0545], ["Ga", 0.1658, 0.1659, 0.0535], ["Ga", 0.332, 0.5002, 0.0542], ["Ga", 0.4995, 0.8306, 0.0524], ["Ga", 0.5, 0.3306, 0.0552], ["Ga", 0.6712, 0.6698, 0.0537], ["Ga", 0.8312, 0.9987, 0.0534], ["Ga", 0.6677, 0.166, 0.0533], ["Ga", 0.8368, 0.5014, 0.0525], ["Ga", 0.0007, 0.834, 0.0536], ["Ga", 0.0003, 0.3337, 0.0532], ["N", 0.0, 0.5, 0.0667], ["N", 0.1667, 0.8333, 0.0667], ["N", 0.0, 0.0, 0.0667], ["N", 0.1667, 0.3333, 0.0667], ["N", 0.3333, 0.6667, 0.0667], ["N", 0.3333, 0.1667, 0.0667], ["N", 0.5, 0.5, 0.0667], ["N", 0.6667, 0.8333, 0.0667], ["N", 0.5, 0.0, 0.0667], ["N", 0.6667, 0.3333, 0.0667], ["N", 0.8333, 0.6667, 0.0667], ["N", 0.8333, 0.1667, 0.0667], ["Ga", 0.0, 0.5, 0.107], ["Ga", 0.1667, 0.8333, 0.107], ["Ga", 0.0, 0.0, 0.107], ["Ga", 0.1667, 0.3333, 0.107], ["Ga", 0.3333, 0.6667, 0.107], ["Ga", 0.3333, 0.1667, 0.107], ["Ga", 0.5, 0.5, 0.107], ["Ga", 0.6667, 0.8333, 0.107], ["Ga", 0.5, 0.0, 0.107], ["Ga", 0.6667, 0.3333, 0.107], ["Ga", 0.8333, 0.6667, 0.107], ["Ga", 0.8333, 0.1667, 0.107], ["N", 0.1667, 0.6667, 0.1202], ["N", 0.3333, 1.0, 0.1202], ["N", 0.1667, 0.1667, 0.1202], ["N", 0.3333, 0.5, 0.1202], ["N", 0.5, 0.8333, 0.1202], ["N", 0.5, 0.3333, 0.1202], ["N", 0.6667, 0.6667, 0.1202], ["N", 0.8333, 1.0, 0.1202], ["N", 0.6667, 0.1667, 0.1202], ["N", 0.8333, 0.5, 0.1202], ["N", 0.0, 0.8333, 0.1202], ["N", 1.0, 0.3333, 0.1202], ["Ga", 0.1667, 0.6667, 0.1605], ["Ga", 0.3333, 1.0, 0.1605], ["Ga", 0.1667, 0.1667, 0.1605], ["Ga", 0.3333, 0.5, 0.1605], ["Ga", 0.5, 0.8333, 0.1605], ["Ga", 0.5, 0.3333, 0.1605], ["Ga", 0.6667, 0.6667, 0.1605], ["Ga", 0.8333, 1.0, 0.1605], ["Ga", 0.6667, 0.1667, 0.1605], ["Ga", 0.8333, 0.5, 0.1605], ["Ga", 0.0, 0.8333, 0.1605], ["Ga", 1.0, 0.3333, 0.1605], ["N", 0.0, 0.5, 0.1737], ["N", 0.1667, 0.8333, 0.1737], ["N", 0.0, 0.0, 0.1737], ["N", 0.1667, 0.3333, 0.1737], ["N", 0.3333, 0.6667, 0.1737], ["N", 0.3333, 0.1667, 0.1737], ["N", 0.5, 0.5, 0.1737], ["N", 0.6667, 0.8333, 0.1737], ["N", 0.5, 0.0, 0.1737], ["N", 0.6667, 0.3333, 0.1737], ["N", 0.8333, 0.6667, 0.1737], ["N", 0.8333, 0.1667, 0.1737], ["Ga", 0.0, 0.5, 0.214], ["Ga", 0.1667, 0.8333, 0.214], ["Ga", 0.0, 0.0, 0.214], ["Ga", 0.1667, 0.3333, 0.214], ["Ga", 0.3333, 0.6667, 0.214], ["Ga", 0.3333, 0.1667, 0.214], ["Ga", 0.5, 0.5, 0.214], ["Ga", 0.6667, 0.8333, 0.214], ["Ga", 0.5, 0.0, 0.214], ["Ga", 0.6667, 0.3333, 0.214], ["Ga", 0.8333, 0.6667, 0.214], ["Ga", 0.8333, 0.1667, 0.214], ["N", 0.1667, 0.6667, 0.2272], ["N", 0.3333, 1.0, 0.2272], ["N", 0.1667, 0.1667, 0.2272], ["N", 0.3333, 0.5, 0.2272], ["N", 0.5, 0.8333, 0.2272], ["N", 0.5, 0.3333, 0.2272], ["N", 0.6667, 0.6667, 0.2272], ["N", 0.8333, 1.0, 0.2272], ["N", 0.6667, 0.1667, 0.2272], ["N", 0.8333, 0.5, 0.2272], ["N", 0.0, 0.8333, 0.2272], ["N", 1.0, 0.3333, 0.2272], ["H", 0.3333, 1.0, 0.2482], ["H", 0.1667, 0.1667, 0.2482], ["H", 0.3333, 0.5, 0.2482], ["H", 0.5, 0.8333, 0.2482], ["H", 0.6667, 0.6667, 0.2482], ["H", 0.6667, 0.1667, 0.2482], ["H", 0.8333, 0.5, 0.2482], ["H", 0.0, 0.8333, 0.2482], ["H", 1.0, 0.3333, 0.2482], ["O", 0.7007, 0.4332, 0.8942], ["P", 0.9311, 0.0316, 0.7812], ["O", 0.8228, 0.4106, 0.7972], ["O", 0.4646, 0.4286, 0.6401], ["N", 0.0467, 0.9943, 0.6174], ["N", 0.3187, 0.7469, 0.6312], ["Be", 0.6889, 0.9749, 0.6448], ["P", 0.4187, 0.955, 0.7988], ["N", 0.005, 0.0922, 0.7513], ["O", 0.3823, 0.5297, 0.9417], ["N", 0.0734, 0.5888, 0.7119], ["N", 0.4124, 0.0557, 0.8209], ["O", 0.6939, 0.9732, 0.6757], ["O", 0.4793, 0.0077, 0.6174], ["P", 0.5268, 0.6678, 0.8779], ["O", 0.0663, 0.6821, 0.922], ["P", 0.1946, 0.0494, 0.6343], ["P", 0.0512, 0.7745, 0.9414], ["N", 0.1866, 0.5516, 0.9696], ["O", 0.4567, 0.8126, 0.9329], ["O", 0.1852, 0.0533, 0.6641], ["Be", 0.7641, 0.1612, 0.8484], ["P", 0.8083, 0.7693, 0.8075], ["O", 0.0309, 0.601, 0.6584], ["N", 0.1925, 0.8682, 0.9619], ["O", 0.8424, 0.8087, 0.8372], ["N", 0.2598, 0.6765, 0.7532], ["O", 0.3583, 0.0195, 0.9213], ["O", 0.8877, 0.1748, 0.9622], ["O", 0.4692, 0.279, 0.9149], ["O", 0.9912, 0.1393, 0.8036], ["N", 0.9676, 0.087, 0.9186], ["O", 0.9906, 0.3233, 0.7128], ["N", 0.1467, 0.4362, 0.9186], ["P", 0.1813, 0.197, 0.752], ["O", 0.1471, 0.3148, 0.8725], ["Be", 0.353, 0.9201, 0.6966], ["O", 0.4186, 0.6127, 0.608], ["O", 0.3271, 0.7711, 0.7023], ["N", 0.0917, 0.2875, 0.6154], ["P", 0.5321, 0.5684, 0.9499], ["N", 0.6538, 0.6137, 0.6749], ["P", 0.7245, 0.5475, 0.871], ["O", 0.9366, 0.29, 0.6568], ["P", 0.3379, 0.0078, 0.9534], ["O", 0.8432, 0.6563, 0.6398], ["N", 0.3294, 0.1787, 0.618], ["O", 0.5011, 0.2392, 0.6617], ["P", 0.2663, 0.3976, 0.7024], ["O", 0.1449, 0.3907, 0.8232], ["O", 0.7391, 0.4827, 0.8449], ["N", 0.5338, 0.7413, 0.8496], ["O", 0.0173, 0.3724, 0.7786], ["O", 0.5835, 0.8356, 0.6306], ["P", 0.5022, 0.5248, 0.6662], ["O", 0.4753, 0.9351, 0.8588], ["O", 0.0352, 0.6148, 0.7801], ["P", 0.3518, 0.1329, 0.9008], ["P", 0.482, 0.0823, 0.8504], ["Be", 0.784, 0.5063, 0.8146], ["O", 0.2306, 0.2712, 0.7225], ["O", 0.9262, 0.6987, 0.9619], ["Be", 0.0095, 0.2618, 0.6816], ["O", 0.5263, 0.4665, 0.9711], ["N", 0.3745, 0.5519, 0.8859], ["P", 0.3066, 0.0073, 0.7502], ["P", 0.5918, 0.8191, 0.9299], ["O", 0.1286, 0.5078, 0.8675], ["P", 0.1881, 0.7366, 0.7713], ["P", 0.8133, 0.7033, 0.6676], ["P", 0.4375, 0.7073, 0.6327], ["O", 0.6403, 0.1884, 0.8509], ["N", 0.7931, 0.901, 0.7169], ["N", 0.2164, 0.1359, 0.9059], ["Be", 0.9669, 0.635, 0.6332], ["N", 0.8444, 0.0568, 0.6293], ["P", 0.2486, 0.6464, 0.7211], ["O", 0.4687, 0.0115, 0.9645], ["P", 0.8155, 0.0231, 0.7377], ["P", 0.0565, 0.0223, 0.907], ["P", 0.9456, 0.4254, 0.7181], ["P", 0.9457, 0.2386, 0.6282], ["P", 0.2124, 0.4563, 0.9478], ["O", 0.8405, 0.2638, 0.61], ["N", 0.9148, 0.7027, 0.6912], ["O", 0.8766, 0.4232, 0.7467], ["O", 0.7205, 0.0058, 0.844], ["P", 0.216, 0.4658, 0.8896], ["O", 0.4183, 0.4327, 0.6913], ["O", 0.3833, 0.9548, 0.6654], ["N", 0.2861, 0.5296, 0.717], ["O", 0.9108, 0.9597, 0.9655], ["N", 0.7736, 0.9771, 0.7703], ["P", 0.9406, 0.4491, 0.7773], ["O", 0.261, 0.7984, 0.7993], ["O", 0.7175, 0.9709, 0.9381], ["Be", 0.6399, 0.8721, 0.7892], ["O", 0.8515, 0.4415, 0.6958], ["O", 0.2114, 0.3072, 0.7736], ["P", 0.6184, 0.3946, 0.9223], ["N", 0.8512, 0.8691, 0.6619], ["O", 0.4295, 0.6165, 0.6591], ["O", 0.9349, 0.8945, 0.7907], ["O", 0.5996, 0.3425, 0.614], ["O", 0.1838, 0.3194, 0.9624], ["O", 0.1614, 0.8489, 0.7572], ["O", 0.602, 0.5302, 0.9252], ["O", 0.2195, 0.9095, 0.6249], ["P", 0.9745, 0.6032, 0.6869], ["O", 0.7706, 0.1222, 0.7294], ["O", 0.9584, 0.1038, 0.6851], ["P", 0.5667, 0.8891, 0.8406], ["O", 0.8114, 0.6385, 0.7996], ["N", 0.6167, 0.7308, 0.9573], ["P", 0.3568, 0.9055, 0.6362], ["N", 0.4013, 0.1182, 0.8723], ["N", 0.5279, 0.8984, 0.8072], ["O", 0.6834, 0.3641, 0.9456], ["O", 0.3355, 0.1388, 0.9638], ["O", 0.3319, 0.0022, 0.7194], ["N", 0.4259, 0.0027, 0.7678], ["P", 0.4794, 0.2858, 0.6351], ["Be", 0.9017, 0.8231, 0.8661], ["Be", 0.1003, 0.305, 0.7951], ["N", 0.6254, 0.7661, 0.9019], ["O", 0.0328, 0.8928, 0.9263], ["O", 0.0051, 0.9591, 0.8785], ["O", 0.9176, 0.2804, 0.8503], ["N", 0.2585, 0.1141, 0.7576], ["O", 0.8515, 0.6797, 0.8801], ["P", 0.8816, 0.0523, 0.9455], ["O", 0.7978, 0.8237, 0.6086], ["O", 0.5926, 0.5619, 0.8691], ["P", 0.0742, 0.3645, 0.8505], ["P", 0.8217, 0.9684, 0.687], ["P", 0.8901, 0.9399, 0.6302], ["O", 0.1741, 0.3438, 0.6777], ["O", 0.6714, 0.7578, 0.799], ["O", 0.9978, 0.6487, 0.6024]]}, "structure_after_r2scan": {"lattice_angstrom": [[9.567, 5.524, 0.0], [-9.567, 5.524, 0.0], [0.0, 0.0, 48.545]], "sites_fractional": [["Ga", 0.9986, 0.5079, 0.5776], ["Ga", 0.1569, 0.8184, 0.5795], ["Ga", 0.009, 0.0043, 0.5777], ["Ga", 0.1534, 0.3285, 0.5797], ["Ga", 0.3409, 0.6604, 0.5761], ["Ga", 0.3317, 0.1695, 0.5785], ["Ga", 0.4942, 0.5006, 0.5737], ["Ga", 0.6807, 0.8388, 0.581], ["Ga", 0.4963, 0.9988, 0.5788], ["Ga", 0.6592, 0.3329, 0.5782], ["Ga", 0.8439, 0.6724, 0.5797], ["Ga", 0.8339, 0.1794, 0.576], ["N", 0.1775, 0.6668, 0.5645], ["N", 0.3263, 0.9949, 0.5666], ["N", 0.1686, 0.1699, 0.5643], ["N", 0.3243, 0.4887, 0.5628], ["N", 0.508, 0.8359, 0.5664], ["N", 0.4947, 0.3332, 0.5638], ["N", 0.6681, 0.666, 0.5664], ["N", 0.8386, 0.0095, 0.5656], ["N", 0.6578, 0.166, 0.5649], ["N", 0.8252, 0.4977, 0.5651], ["N", 0.0027, 0.835, 0.5642], ["N", 0.999, 0.344, 0.5626], ["Ga", 0.1681, 0.6667, 0.5244], ["Ga", 0.3318, 0.999, 0.5256], ["Ga", 0.1672, 0.1679, 0.5247], ["Ga", 0.3304, 0.4974, 0.5235], ["Ga", 0.502, 0.8346, 0.5253], ["Ga", 0.4989, 0.3324, 0.5239], ["Ga", 0.6682, 0.6677, 0.5249], ["Ga", 0.8342, 0.0013, 0.5251], ["Ga", 0.6653, 0.1667, 0.5246], ["Ga", 0.8321, 0.4994, 0.5248], ["Ga", 0.0007, 0.8338, 0.5244], ["Ga", 0.001, 0.3353, 0.5239], ["N", 0.0, 0.5, 0.5113], ["N", 0.1667, 0.8333, 0.5113], ["N", 0.0, 0.0, 0.5113], ["N", 0.1667, 0.3333, 0.5113], ["N", 0.3333, 0.6667, 0.5113], ["N", 0.3333, 0.1667, 0.5113], ["N", 0.5, 0.5, 0.5113], ["N", 0.6667, 0.8333, 0.5113], ["N", 0.5, 0.0, 0.5113], ["N", 0.6667, 0.3333, 0.5113], ["N", 0.8333, 0.6667, 0.5113], ["N", 0.8333, 0.1667, 0.5113], ["Ga", 0.0, 0.5, 0.471], ["Ga", 0.1667, 0.8333, 0.471], ["Ga", 0.0, 0.0, 0.471], ["Ga", 0.1667, 0.3333, 0.471], ["Ga", 0.3333, 0.6667, 0.471], ["Ga", 0.3333, 0.1667, 0.471], ["Ga", 0.5, 0.5, 0.471], ["Ga", 0.6667, 0.8333, 0.471], ["Ga", 0.5, 0.0, 0.471], ["Ga", 0.6667, 0.3333, 0.471], ["Ga", 0.8333, 0.6667, 0.471], ["Ga", 0.8333, 0.1667, 0.471], ["N", 0.1667, 0.6667, 0.4578], ["N", 0.3333, 1.0, 0.4578], ["N", 0.1667, 0.1667, 0.4578], ["N", 0.3333, 0.5, 0.4578], ["N", 0.5, 0.8333, 0.4578], ["N", 0.5, 0.3333, 0.4578], ["N", 0.6667, 0.6667, 0.4578], ["N", 0.8333, 1.0, 0.4578], ["N", 0.6667, 0.1667, 0.4578], ["N", 0.8333, 0.5, 0.4578], ["N", 0.0, 0.8333, 0.4578], ["N", 1.0, 0.3333, 0.4578], ["Ga", 0.1667, 0.6667, 0.4175], ["Ga", 0.3333, 1.0, 0.4175], ["Ga", 0.1667, 0.1667, 0.4175], ["Ga", 0.3333, 0.5, 0.4175], ["Ga", 0.5, 0.8333, 0.4175], ["Ga", 0.5, 0.3333, 0.4175], ["Ga", 0.6667, 0.6667, 0.4175], ["Ga", 0.8333, 1.0, 0.4175], ["Ga", 0.6667, 0.1667, 0.4175], ["Ga", 0.8333, 0.5, 0.4175], ["Ga", 0.0, 0.8333, 0.4175], ["Ga", 1.0, 0.3333, 0.4175], ["N", 0.0, 0.5, 0.4043], ["N", 0.1667, 0.8333, 0.4043], ["N", 0.0, 0.0, 0.4043], ["N", 0.1667, 0.3333, 0.4043], ["N", 0.3333, 0.6667, 0.4043], ["N", 0.3333, 0.1667, 0.4043], ["N", 0.5, 0.5, 0.4043], ["N", 0.6667, 0.8333, 0.4043], ["N", 0.5, 0.0, 0.4043], ["N", 0.6667, 0.3333, 0.4043], ["N", 0.8333, 0.6667, 0.4043], ["N", 0.8333, 0.1667, 0.4043], ["Ga", 0.0, 0.5, 0.364], ["Ga", 0.1667, 0.8333, 0.364], ["Ga", 0.0, 0.0, 0.364], ["Ga", 0.1667, 0.3333, 0.364], ["Ga", 0.3333, 0.6667, 0.364], ["Ga", 0.3333, 0.1667, 0.364], ["Ga", 0.5, 0.5, 0.364], ["Ga", 0.6667, 0.8333, 0.364], ["Ga", 0.5, 0.0, 0.364], ["Ga", 0.6667, 0.3333, 0.364], ["Ga", 0.8333, 0.6667, 0.364], ["Ga", 0.8333, 0.1667, 0.364], ["N", 0.1667, 0.6667, 0.3508], ["N", 0.3333, 1.0, 0.3508], ["N", 0.1667, 0.1667, 0.3508], ["N", 0.3333, 0.5, 0.3508], ["N", 0.5, 0.8333, 0.3508], ["N", 0.5, 0.3333, 0.3508], ["N", 0.6667, 0.6667, 0.3508], ["N", 0.8333, 1.0, 0.3508], ["N", 0.6667, 0.1667, 0.3508], ["N", 0.8333, 0.5, 0.3508], ["N", 0.0, 0.8333, 0.3508], ["N", 1.0, 0.3333, 0.3508], ["H", 0.3333, 1.0, 0.3298], ["H", 0.1667, 0.1667, 0.3298], ["H", 0.3333, 0.5, 0.3298], ["H", 0.5, 0.8333, 0.3298], ["H", 0.6667, 0.6667, 0.3298], ["H", 0.6667, 0.1667, 0.3298], ["H", 0.8333, 0.5, 0.3298], ["H", 0.0, 0.8333, 0.3298], ["H", 1.0, 0.3333, 0.3298], ["Ga", 0.0255, 0.5068, 0.9969], ["Ga", 0.169, 0.839, 0.001], ["Ga", 0.9875, 0.9974, 0.0005], ["Ga", 0.1689, 0.334, 0.9999], ["Ga", 0.317, 0.6581, 0.9982], ["Ga", 0.3306, 0.1641, 0.0016], ["Ga", 0.5023, 0.498, 0.0073], ["Ga", 0.6614, 0.8198, 0.9962], ["Ga", 0.4971, 0.9987, 0.0011], ["Ga", 0.6693, 0.3371, 0.9993], ["Ga", 0.8496, 0.673, 0.9974], ["Ga", 0.8368, 0.1663, 0.0001], ["N", 0.1656, 0.6754, 0.0153], ["N", 0.3346, 0.0015, 0.0154], ["N", 0.1616, 0.1634, 0.0126], ["N", 0.3343, 0.5006, 0.0145], ["N", 0.4951, 0.8264, 0.0102], ["N", 0.5023, 0.3267, 0.0145], ["N", 0.6784, 0.6673, 0.0129], ["N", 0.8191, 0.9934, 0.0141], ["N", 0.6688, 0.1694, 0.0112], ["N", 0.843, 0.5, 0.0092], ["N", 0.0021, 0.8399, 0.0135], ["N", 0.0018, 0.3331, 0.0132], ["Ga", 0.1664, 0.6678, 0.054], ["Ga", 0.3328, 0.9993, 0.0543], ["Ga", 0.1652, 0.1661, 0.0532], ["Ga", 0.3315, 0.5004, 0.0541], ["Ga", 0.4992, 0.8312, 0.052], ["Ga", 0.5004, 0.3307, 0.0545], ["Ga", 0.6713, 0.6702, 0.0533], ["Ga", 0.8307, 0.9989, 0.0535], ["Ga", 0.6673, 0.1672, 0.0528], ["Ga", 0.836, 0.5008, 0.0519], ["Ga", 0.0007, 0.8344, 0.0533], ["Ga", 0.0003, 0.334, 0.0531], ["N", 0.0, 0.5, 0.0667], ["N", 0.1667, 0.8333, 0.0667], ["N", 0.0, 0.0, 0.0667], ["N", 0.1667, 0.3333, 0.0667], ["N", 0.3333, 0.6667, 0.0667], ["N", 0.3333, 0.1667, 0.0667], ["N", 0.5, 0.5, 0.0667], ["N", 0.6667, 0.8333, 0.0667], ["N", 0.5, 0.0, 0.0667], ["N", 0.6667, 0.3333, 0.0667], ["N", 0.8333, 0.6667, 0.0667], ["N", 0.8333, 0.1667, 0.0667], ["Ga", 0.0, 0.5, 0.107], ["Ga", 0.1667, 0.8333, 0.107], ["Ga", 0.0, 0.0, 0.107], ["Ga", 0.1667, 0.3333, 0.107], ["Ga", 0.3333, 0.6667, 0.107], ["Ga", 0.3333, 0.1667, 0.107], ["Ga", 0.5, 0.5, 0.107], ["Ga", 0.6667, 0.8333, 0.107], ["Ga", 0.5, 0.0, 0.107], ["Ga", 0.6667, 0.3333, 0.107], ["Ga", 0.8333, 0.6667, 0.107], ["Ga", 0.8333, 0.1667, 0.107], ["N", 0.1667, 0.6667, 0.1202], ["N", 0.3333, 1.0, 0.1202], ["N", 0.1667, 0.1667, 0.1202], ["N", 0.3333, 0.5, 0.1202], ["N", 0.5, 0.8333, 0.1202], ["N", 0.5, 0.3333, 0.1202], ["N", 0.6667, 0.6667, 0.1202], ["N", 0.8333, 1.0, 0.1202], ["N", 0.6667, 0.1667, 0.1202], ["N", 0.8333, 0.5, 0.1202], ["N", 0.0, 0.8333, 0.1202], ["N", 1.0, 0.3333, 0.1202], ["Ga", 0.1667, 0.6667, 0.1605], ["Ga", 0.3333, 1.0, 0.1605], ["Ga", 0.1667, 0.1667, 0.1605], ["Ga", 0.3333, 0.5, 0.1605], ["Ga", 0.5, 0.8333, 0.1605], ["Ga", 0.5, 0.3333, 0.1605], ["Ga", 0.6667, 0.6667, 0.1605], ["Ga", 0.8333, 1.0, 0.1605], ["Ga", 0.6667, 0.1667, 0.1605], ["Ga", 0.8333, 0.5, 0.1605], ["Ga", 0.0, 0.8333, 0.1605], ["Ga", 1.0, 0.3333, 0.1605], ["N", 0.0, 0.5, 0.1737], ["N", 0.1667, 0.8333, 0.1737], ["N", 0.0, 0.0, 0.1737], ["N", 0.1667, 0.3333, 0.1737], ["N", 0.3333, 0.6667, 0.1737], ["N", 0.3333, 0.1667, 0.1737], ["N", 0.5, 0.5, 0.1737], ["N", 0.6667, 0.8333, 0.1737], ["N", 0.5, 0.0, 0.1737], ["N", 0.6667, 0.3333, 0.1737], ["N", 0.8333, 0.6667, 0.1737], ["N", 0.8333, 0.1667, 0.1737], ["Ga", 0.0, 0.5, 0.214], ["Ga", 0.1667, 0.8333, 0.214], ["Ga", 0.0, 0.0, 0.214], ["Ga", 0.1667, 0.3333, 0.214], ["Ga", 0.3333, 0.6667, 0.214], ["Ga", 0.3333, 0.1667, 0.214], ["Ga", 0.5, 0.5, 0.214], ["Ga", 0.6667, 0.8333, 0.214], ["Ga", 0.5, 0.0, 0.214], ["Ga", 0.6667, 0.3333, 0.214], ["Ga", 0.8333, 0.6667, 0.214], ["Ga", 0.8333, 0.1667, 0.214], ["N", 0.1667, 0.6667, 0.2272], ["N", 0.3333, 1.0, 0.2272], ["N", 0.1667, 0.1667, 0.2272], ["N", 0.3333, 0.5, 0.2272], ["N", 0.5, 0.8333, 0.2272], ["N", 0.5, 0.3333, 0.2272], ["N", 0.6667, 0.6667, 0.2272], ["N", 0.8333, 1.0, 0.2272], ["N", 0.6667, 0.1667, 0.2272], ["N", 0.8333, 0.5, 0.2272], ["N", 0.0, 0.8333, 0.2272], ["N", 1.0, 0.3333, 0.2272], ["H", 0.3333, 1.0, 0.2482], ["H", 0.1667, 0.1667, 0.2482], ["H", 0.3333, 0.5, 0.2482], ["H", 0.5, 0.8333, 0.2482], ["H", 0.6667, 0.6667, 0.2482], ["H", 0.6667, 0.1667, 0.2482], ["H", 0.8333, 0.5, 0.2482], ["H", 0.0, 0.8333, 0.2482], ["H", 1.0, 0.3333, 0.2482], ["O", 0.6966, 0.4424, 0.8961], ["P", 0.9271, 0.0359, 0.7798], ["O", 0.8289, 0.4278, 0.7984], ["O", 0.4774, 0.4404, 0.6409], ["N", 0.0633, 0.0027, 0.618], ["N", 0.3364, 0.7596, 0.6317], ["Be", 0.6988, 0.9784, 0.6416], ["P", 0.416, 0.9648, 0.7995], ["N", 0.0034, 0.0929, 0.7501], ["O", 0.3719, 0.5418, 0.941], ["N", 0.0807, 0.5972, 0.7135], ["N", 0.4055, 0.0617, 0.8218], ["O", 0.6962, 0.9742, 0.6724], ["O", 0.4962, 0.0179, 0.6178], ["P", 0.5137, 0.6676, 0.8779], ["O", 0.0602, 0.6941, 0.92], ["P", 0.2105, 0.0579, 0.6353], ["P", 0.0501, 0.7823, 0.9411], ["N", 0.1786, 0.5553, 0.9699], ["O", 0.4513, 0.8251, 0.9336], ["O", 0.1999, 0.0639, 0.665], ["Be", 0.7591, 0.1627, 0.848], ["P", 0.808, 0.7807, 0.8089], ["O", 0.0463, 0.6134, 0.6598], ["N", 0.1934, 0.8657, 0.9619], ["O", 0.8511, 0.8207, 0.8382], ["N", 0.269, 0.6894, 0.7545], ["O", 0.3496, 0.0209, 0.9212], ["O", 0.8781, 0.1757, 0.9628], ["O", 0.4707, 0.2787, 0.9182], ["O", 0.9815, 0.1454, 0.8019], ["N", 0.9711, 0.0986, 0.9206], ["O", 0.9901, 0.3288, 0.7134], ["N", 0.1352, 0.4417, 0.9184], ["P", 0.1795, 0.2012, 0.7513], ["O", 0.1359, 0.3129, 0.8733], ["Be", 0.3675, 0.9305, 0.6976], ["O", 0.4175, 0.6102, 0.6079], ["O", 0.3327, 0.7794, 0.7032], ["N", 0.102, 0.3056, 0.6158], ["P", 0.5187, 0.5744, 0.9497], ["N", 0.667, 0.6173, 0.6765], ["P", 0.721, 0.5582, 0.8726], ["O", 0.9388, 0.2937, 0.6565], ["P", 0.3338, 0.0104, 0.9532], ["O", 0.8545, 0.6622, 0.6406], ["N", 0.3425, 0.1891, 0.6186], ["O", 0.5171, 0.2512, 0.6616], ["P", 0.2695, 0.4075, 0.7028], ["O", 0.1452, 0.3875, 0.8234], ["O", 0.7452, 0.4981, 0.8468], ["N", 0.5178, 0.7432, 0.8502], ["O", 0.0257, 0.3931, 0.7793], ["O", 0.5994, 0.8382, 0.6252], ["P", 0.5152, 0.5354, 0.6673], ["O", 0.4712, 0.9448, 0.8596], ["O", 0.0352, 0.6301, 0.7785], ["P", 0.3525, 0.1421, 0.9015], ["P", 0.4812, 0.0924, 0.8507], ["Be", 0.7854, 0.519, 0.8161], ["O", 0.2285, 0.277, 0.7217], ["O", 0.9259, 0.7049, 0.9618], ["Be", 0.0123, 0.2703, 0.6821], ["O", 0.5047, 0.4681, 0.9706], ["N", 0.3638, 0.548, 0.8863], ["P", 0.3122, 0.018, 0.7497], ["P", 0.5826, 0.8251, 0.9296], ["O", 0.1208, 0.5067, 0.8667], ["P", 0.1913, 0.749, 0.7711], ["P", 0.8255, 0.7109, 0.6684], ["P", 0.45, 0.7136, 0.6316], ["O", 0.6395, 0.196, 0.8498], ["N", 0.7872, 0.9036, 0.7152], ["N", 0.2188, 0.1492, 0.9065], ["Be", 0.9792, 0.6418, 0.6346], ["N", 0.8578, 0.0614, 0.6279], ["P", 0.2568, 0.6562, 0.7225], ["O", 0.4695, 0.0257, 0.9647], ["P", 0.8079, 0.0239, 0.7364], ["P", 0.0594, 0.0346, 0.9082], ["P", 0.9495, 0.4341, 0.7191], ["P", 0.9531, 0.245, 0.6282], ["P", 0.2031, 0.462, 0.9473], ["O", 0.8441, 0.2643, 0.6099], ["N", 0.9315, 0.7186, 0.6916], ["O", 0.8762, 0.4295, 0.7472], ["O", 0.7141, 0.0062, 0.8456], ["P", 0.2048, 0.4651, 0.8894], ["O", 0.423, 0.4436, 0.6915], ["O", 0.4027, 0.9667, 0.6663], ["N", 0.2935, 0.5388, 0.7184], ["O", 0.8947, 0.957, 0.9661], ["N", 0.7683, 0.9782, 0.7687], ["P", 0.9432, 0.4637, 0.7779], ["O", 0.2576, 0.8108, 0.7995], ["O", 0.7133, 0.9756, 0.9369], ["Be", 0.6364, 0.8818, 0.7895], ["O", 0.8603, 0.4548, 0.6962], ["O", 0.2064, 0.311, 0.7727], ["P", 0.6151, 0.4047, 0.9241], ["N", 0.8588, 0.8746, 0.6615], ["O", 0.4543, 0.6366, 0.6589], ["O", 0.9315, 0.9018, 0.7907], ["O", 0.6112, 0.3591, 0.6138], ["O", 0.1786, 0.3266, 0.9619], ["O", 0.1675, 0.8599, 0.7556], ["O", 0.5886, 0.5343, 0.9255], ["O", 0.2377, 0.922, 0.6261], ["P", 0.9874, 0.615, 0.6881], ["O", 0.7646, 0.1233, 0.7274], ["O", 0.9595, 0.1105, 0.6847], ["P", 0.5595, 0.8943, 0.8414], ["O", 0.8041, 0.6468, 0.8007], ["N", 0.6063, 0.7361, 0.9577], ["P", 0.3747, 0.9177, 0.6372], ["N", 0.4072, 0.1344, 0.8732], ["N", 0.525, 0.9082, 0.808], ["O", 0.6827, 0.3851, 0.9488], ["O", 0.3215, 0.1358, 0.9639], ["O", 0.3461, 0.0158, 0.7194], ["N", 0.4282, 0.0145, 0.7686], ["P", 0.4928, 0.299, 0.6354], ["Be", 0.9, 0.8321, 0.8676], ["Be", 0.0969, 0.31, 0.7945], ["N", 0.6109, 0.7662, 0.9023], ["O", 0.0404, 0.9116, 0.9291], ["O", 0.0041, 0.9667, 0.8805], ["O", 0.9126, 0.28, 0.8488], ["N", 0.2621, 0.1239, 0.7565], ["O", 0.841, 0.6917, 0.8832], ["P", 0.8742, 0.055, 0.9458], ["O", 0.819, 0.8308, 0.6077], ["O", 0.5859, 0.5671, 0.8695], ["P", 0.0686, 0.3626, 0.85], ["P", 0.8234, 0.9745, 0.6858], ["P", 0.9059, 0.9461, 0.6302], ["O", 0.1778, 0.3588, 0.6779], ["O", 0.6724, 0.7755, 0.802], ["O", 0.0098, 0.6536, 0.6035]]}, "definitions": "The barrier for holes is the channel's valence edge less the insulator's, and that for electrons is the insulator's conduction edge less the channel's. By our own rule, the glass's valence edge passes over one filled level for every 20 anions, which in oxides usually puts it 0.2 to 0.7 eV under the highest, and with nitrogen can put it further. Its conduction edge passes over up to as many empty levels that are spread over fewer than ten atoms.", "run_times": ["r²SCAN and HSE06 on the channel's crystal (4 atoms): 11 s on 16 vCPUs (Intel Xeon).", "melt, quench and vibrations of the glass with PET-MAD, 6 runs (117 atoms): 3,061 to 3,992 s each on 4 vCPUs (AMD EPYC).", "r²SCAN relaxation of the glass in the DFT code, 6 runs (117 atoms): 404 to 1,073 s each on 16 vCPUs (Intel Xeon).", "levels of the glass in the DFT code, once with HSE06 and twice with dielectric-dependent PBE0, 6 runs (117 atoms): 162 to 527 s each on 16 vCPUs (AMD EPYC, Intel Xeon).", "melt and quench of the insulator on the channel with PET-MAD, 10 runs (307 atoms): 1,190 to 2,684 s each on 16 vCPUs (AMD EPYC, Intel Xeon).", "r²SCAN relaxation of the stack in the DFT code, 10 runs (397 atoms): 537 to 1,318 s each on 16 vCPUs (AMD EPYC, Intel Xeon)."]}